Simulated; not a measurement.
{"formula": "MgIr2Al", "space_group": "P4/mmm", "property": "Mössbauer parameters", "of": {"nucleus": "193Ir"}, "method": {"name": "r²SCAN", "program": "dft", "known_error": "These runs use's own PAW data, which differ from the ground state's."}, "notes": ["Spin–orbit coupling is left out, which can move the gradients at and beside Ir. In our tests it moved some heavy elements' by next to nothing, and Bi's in Bi₂Se₃ by over half."], "caution": "The crystal's structure or ground state is in some doubt; see the notes after the results.", "structure": {"cell": {"a": 4.286, "c": 3.029}, "sites": [["Mg", "1a", 0, 0, 0], ["Ir", "2e", 0, 0.5, 0.5], ["Al", "1c", 0.5, 0.5, 0]], "relaxed_in": "r²SCAN", "starting_structure": "a calculated one from the Open Quantum Materials Database"}, "values": {"sites": {"Ir": {"isomer_shift_mm_per_s": -0.37, "quadrupole_splitting_mm_per_s": 0.1, "Vzz_1e21_V_per_m2": 0.67, "asymmetry": 0.27, "Vzz_axis": "at right angles to c"}}}, "ground_state": {"method": "r²SCAN", "program": "dft", "energy_above_hull_meV_per_atom": 20, "magnetic_order": "none"}, "notes_on_the_results": {"notes": ["The parameters are for atoms at rest. Velocities are for the γ ray of 73 keV. The splitting has the sign of eQVzz, for the ground level's tabulated quadrupole moment Q of +751 mb (Stone, IAEA, INDC(NDS)-0833, 2021).", "At Ir, a coarser mesh of k-points changes the quadrupole splitting by 0.02 mm/s.", "By Löwdin's projections in the DFT code, Ir's d orbitals hold 8.36 electrons, and dxy + dx²−y² − (dxz + dyz)/2 − dz² is +0.13, with z along the axis of Vzz. These counts move charge from anions to cations, so they compare only between sites with like neighbours, and to about 0.03 electron. A positive imbalance makes Vzz more positive, but uneven p orbitals, which aren't counted, often outweigh it.", "The isomer shift is against Ir metal, from the density at the nucleus by a straight line that is fitted to the measured shifts of 7 sites. So few sites make the known error itself unsure, and five of them are complex ions, which we calculated in salts of our own choice.", "The remaining notes are on the crystal's structure and ground state.", "Another structure of this formula, one from OQMD in space group P4/mmm too but with its atoms arranged differently, lies 18 meV per atom below the crystal."]}, "run_times": {"this_property": ["r²SCAN single point with electric field gradients (4 atoms, 17,576 k-points): 63 s on 4 vCPUs (Intel Xeon).", "r²SCAN single point with electric field gradients on a coarser k-mesh as a check (4 atoms, 7,056 k-points): 53 s on 4 vCPUs (Intel Xeon).", "r²SCAN single point (4 atoms, 3,630 k-points): 19 s on 4 vCPUs (Intel Xeon).", "Together these used 9.0 vCPU-minutes."]}}